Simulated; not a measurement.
{"formula": "Dy2CuGe6", "space_group": "Amm2", "property": "surface energy and work function", "of": {"face": "(0 1 1)", "terminations": ["Ge, with Ge at 0.46 Å and Cu at 0.69 Å beneath it as cut", "Ge, with Dy at 0.49 Å, Ge at 0.94 Å and Ge at 1.40 Å beneath it as cut"]}, "method": {"name": "r²SCAN on a slab", "program": "our DFT code", "known_error": "In our r²SCAN tests, work functions were 0.2 eV too low on average and up to 0.7 (37 faces of 16 crystals), and five elements' mean surface energies within 21% of measurement; compounds' are untested."}, "notes": ["The surface stress is rough: in our test on one face of a metal, it went from 0.8 to 1.9 N/m with the mesh and the thickness.", "The cut breaks 13.6 Dy–Ge (2.98 to 3.16 Å), 6.8 Ge–Ge (2.51 to 2.86 Å), 4.5 Dy–Cu (3.09 Å) and 2.3 Cu–Ge (2.38 Å) bonds per nm², for the two new faces together.", "The slab's two sides differ, so its energy and stress are their means, and any pair of numbers is in the order of the terminations.", "The slab is bare and stoichiometric. A learned potential (PET-OMat) chose its cut and starting positions, from which r²SCAN relaxed it, with its middle held. A reconstruction may have been missed, and no other thickness was tried.", "The remaining notes are on the crystal's structure and ground state.", "Dy is calculated as trivalent, with its 4f electrons held in the core, so their moment and levels are left out. Its PAW file is pslibrary's, regenerated with an added f projector that was set by agreement with VASP."], "values": {"mean_surface_energy_J_per_m2": 0.89, "work_function_eV": [4.47, 4.05], "mean_tensile_surface_stress_averaged_over_directions_N_per_m": 1.2, "outer_atoms_move_out_from_slab_middle_A": [{"Ge": -0.35}, {"Ge": 0.02}]}, "structure": {"cell": {"a": 4.073, "b": 4.004, "c": 21.279}, "sites": [["Dy", "2a", 0, 0, 0], ["Dy", "2a", 0, 0, 0.3341], ["Cu", "2b", 0.5, 0, 0.5555], ["Ge", "2a", 0, 0, 0.615], ["Ge", "2a", 0, 0, 0.7305], ["Ge", "2b", 0.5, 0, 0.1155], ["Ge", "2b", 0.5, 0, 0.2315], ["Ge", "2b", 0.5, 0, 0.4471], ["Ge", "2b", 0.5, 0, 0.8759]], "relaxed_in": "r²SCAN", "starting_structure": "a calculated one from the Materials Project", "slab": {"atoms": 27, "thickness_A": 11.8, "surface_cell": {"a": 4.07, "b": 10.83, "gamma": 90.0}}}, "ground_state": {"method": "r²SCAN", "program": "our DFT code", "energy_above_hull_meV_per_atom": 59, "magnetic_order_without_4f_moments": "none"}, "notes_on_the_results": {"notes": ["Another cut of this face gives 0.94 J/m², as the mean of its two sides."]}, "run_times": {"this_property": ["The learned potential PET-OMat, first guess at the structure, which DFT may not use (9 atoms): 6 s on 4 vCPUs (AMD EPYC).", "The learned potential PET-OMat, screening and relaxations of candidate slabs, 4 runs (at most 112 atoms): from 28 s (1 face) to 7.1 min (14 faces) on 16 vCPUs, summing to 9.0 min.", "Our DFT code, r²SCAN relaxation in a fixed cell, 5 runs (cell with vacuum): from 22 s (9 atoms, 81 k-points, 5 steps) to 4.3 min (54 atoms, 20 k-points, 7 steps) on 16 vCPUs (Intel Xeon), summing to 9.1 min.", "Our DFT code, r²SCAN single point, 7 runs: from 36 s (9 atoms, 1,190 k-points) to 3.1 min (27 atoms, 70 k-points, cell with vacuum) on 16 vCPUs (Intel Xeon), summing to 10 min.", "Our DFT code, r²SCAN single point, 2 runs (9 atoms, 196 k-points, cell with vacuum): 43 to 44 s each on 4 vCPUs (Intel Xeon).", "Together these used 7.7 vCPU-hours.", "These runs were for 5 cuts of its faces together."]}}